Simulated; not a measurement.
{"formula": "TlCeMo2O8", "space_group": "P-3m1", "property": "relaxed structure and formation energy", "method": {"name": "r²SCAN+U (U = 1 eV on Ce and 2.7 eV on Mo)", "program": "dft", "known_error": "On oxides and halides of Ce and uranium in our tests, it missed measured formation enthalpies by 0.04 eV per atom on average."}, "notes": ["A learned potential took the relaxation's first steps, and DFT finished it. No distortion of lower symmetry was looked for, except any that an order of spins or orbitals brings, so the crystal may be unstable against one.", "The values with spin–orbit coupling rest on a further run, with no atom moved and the spins started along c. All the others leave it out.", "The hull is built from a list of measured and predicted phases of these elements, in the same method. Most of those were relaxed by a learned potential and then loosely by DFT, which in a few left the potential's cell as it was.", "The energies of the metals with a U, and of O₂, F₂ and Cl₂, each have a shift that is fitted to measured formation enthalpies.", "A label such as O1 counts that element's sites, in the structure's order.", "The formation energy is relative to hcp Tl, Ce's fitted energy, Mo's fitted energy and O₂'s fitted energy.", "The electrons with a U may settle in several states, and this is the lowest that a search found in this cell. The moment on Ce is the spin alone, without the orbital moment, which opposes the spin and is usually larger.", "The formation energy isn't corrected for spin–orbit coupling.", "In our tests on UO₂, CeO₂ and CeF₃, the gap in r²SCAN+U was about 1 to 3 eV too narrow (against the measured gaps in Chen and Kaltsoyannis, J. Phys. Chem. C 126, 11426, 2022; Lukens et al., Chemical Science, 2023; and Itoh et al., Journal of Luminescence, 2009).", "r²SCAN+U can choose the wrong magnetic order, or give one to a crystal that really has none."], "caution": "Some of these results are doubtful; see the notes after them.", "structure": {"cell": {"a": 6.095, "c": 7.675}, "sites": [["Tl", "1a", 0, 0, 0], ["Ce", "1b", 0, 0, 0.5], ["Mo", "2d", "1/3", "2/3", 0.2269], ["O", "2d", "1/3", "2/3", 0.0028], ["O", "6i", 0.1738, 0.8262, 0.3038]], "relaxed_in": "r²SCAN+U (U = 1 eV on Ce and 2.7 eV on Mo)", "before_relaxation": {"source": "a calculated one from the Alexandria database", "space_group": "P-3m1", "cell": {"a": 6.163, "c": 7.833}, "sites": [["Tl", "1a", 0, 0, 0], ["Ce", "1b", 0, 0, 0.5], ["Mo", "2d", "1/3", "2/3", 0.2371], ["O", "2d", "1/3", "2/3", 0.0138], ["O", "6i", 0.1722, 0.8278, 0.3132]]}}, "values": {"formation_energy_eV_per_atom": -2.3, "energy_above_hull_meV_per_atom": 44, "band_gap_eV": 1.41, "gap_is_direct": true, "least_direct_gap_eV": 1.41, "density_g_per_cm3": 4.47, "volume_Å3_per_atom": 20.58, "magnetic_order": "ferromagnetic", "kind_of_order_is_decided_in_this_method": false, "net_moment_μB_per_formula_unit": 1.0, "band_gap_with_spin_orbit_eV": 1.33, "dimensions_of_bonding": 3, "is_polar": false, "nearest_neighbours_Å": {"Mo–O": 1.72, "Ce–O": 2.37, "Tl–O": 2.97}, "neighbours": {"Tl": "12 O (6 at 2.97 and 6 at 3.52 Å)", "Ce": "6 O at 2.37 Å [CeO₆ octahedron, angles 84 to 96°]", "Mo": "4 O (1 at 1.72 and 3 at 1.79 Å) [MoO₄ tetrahedron]", "O1": "1 Mo at 1.72 Å and 3 Tl at 3.52 Å", "O2": "1 Mo at 1.79 Å, 1 Ce at 2.37 Å and 1 Tl at 2.97 Å"}, "shortest_distances_of_other_pairs_Å": {"Tl–Ce": 3.84, "Tl–Mo": 3.93}, "lowest_mixture_of_other_formulas": [{"formula": "Ce2Mo3O12", "space_group": "C2/c", "share_of_atoms": 0.708, "formation_energy_eV_per_atom": -2.624, "structure_is_from": "the Materials Project"}, {"formula": "Tl2MoO4", "space_group": "C2", "share_of_atoms": 0.292, "formation_energy_eV_per_atom": -1.594, "structure_is_from": "the Materials Project"}], "energy_above_that_mixture_meV_per_atom": 24}, "notes_on_the_results": {"notes": ["The lowest orders that were compared lie within 1 meV per magnetic atom of each other, so in this method the crystal would order only below about 10 K, if at all, unless other pairs of spins couple more strongly.", "Through its 12 O, Tl shares faces with 2 Ce, and edges with 6 Tl and 6 Mo. Through its 6 O, Ce shares faces with 2 Tl, and corners with 6 Mo. Through its 4 O, Mo shares edges with 3 Tl, and corners with 3 Ce.", "The crystal lies 44 meV per atom above another structure of this formula, one from the Materials Project in space group Pbcn. That structure has a formation energy of −2.344 eV per atom and 16.8 Å³ per atom, and is listed with 48 atoms in its primitive cell. On its own mesh of k-points, that structure's gap is 1.3 eV in r²SCAN+U (a full calculation may find another magnetic order, and a gap that differs by about 1 eV).", "The magnetic order is undecided, since the lowest states are too close to rank with confidence.", "Occupations of the f and d shells' natural orbitals, out of 1 for each spin, with U = 1 eV on Ce and 2.7 eV on Mo: Ce, majority 1.00, 0.03 × 3, 0.01 × 3 and minority 0.02 × 3, 0.01 × 3, 0.00; Mo, 0.41, 0.40 × 2, 0.38 × 2 in both spins.", "The band gap is direct, at A. Both edges of the gap belong to the majority spin. The valence bands are as high at H, to within 0.01 eV."]}, "run_times": {"relaxation_and_ground_state": ["The learned potential PET-MAD, first guess at the structure, which DFT may not use (12 atoms): 11 s on 4 vCPUs (Intel Xeon).", "r²SCAN+U single point, 10 runs: from 14 s (12 atoms, 18 k-points, spin-polarised, light settings) to 92 s (12 atoms, 144 k-points, spin-polarised) on 4 vCPUs (Intel Xeon), summing to 6.8 min.", "r²SCAN+U single point, 2 runs (24 atoms, spin-polarised): 13 s (24 k-points, light settings) and 50 s (72 k-points) on 16 vCPUs.", "r²SCAN+U search for the lowest filling of the orbitals, 2 runs (12 atoms, 18 k-points, spin-polarised, light settings): 14 to 15 s each on 4 vCPUs (Intel Xeon).", "r²SCAN+U relaxation (12 atoms, 100 k-points, spin-polarised, 6 steps): 39 s on 16 vCPUs (Intel Xeon).", "r²SCAN+U single point with band energies (12 atoms, 144 k-points, bands at 39 k-points, spin-polarised): 18 s on 16 vCPUs (Intel Xeon).", "r²SCAN+U single point with band energies, 2 runs (12 atoms, spin-polarised): 27 s (36 k-points, bands at 11 k-points) and 50 s (144 k-points, bands at 12 k-points) on 4 vCPUs (Intel Xeon).", "r²SCAN+U+SOC single point with band energies (12 atoms, 36 k-points, bands at 11 k-points): 45 s on 16 vCPUs (Intel Xeon).", "Together these used 79 vCPU-minutes."]}}